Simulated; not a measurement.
{"formula": "Pd5AuAl", "space_group": "P4/mmm", "property": "Mössbauer parameters", "of": {"nucleus": "197Au"}, "method": {"name": "r²SCAN", "program": "dft", "known_error": "Those of linear gold(I) were 11 to 38% too small, and those of square-planar gold(III) up to 1.9 mm/s off, most of all where the measured one is near zero."}, "notes": ["Spin–orbit coupling is left out, which can move the gradients at and beside Au. In our tests it moved some heavy elements' by next to nothing, and Bi's in Bi₂Se₃ by over half."], "values": {"sites": {"Au": {"isomer_shift_mm_per_s": null, "quadrupole_splitting_mm_per_s": 0.2, "Vzz_1e21_V_per_m2": 1.93, "asymmetry": 0, "Vzz_axis": "along c"}}}, "structure": {"cell": {"a": 3.997, "c": 6.91}, "sites": [["Pd", "1a", 0, 0, 0], ["Pd", "4i", 0, 0.5, 0.2893], ["Au", "1c", 0.5, 0.5, 0], ["Al", "1b", 0, 0, 0.5]], "relaxed_in": "r²SCAN", "starting_structure": "a calculated one from the Alexandria database"}, "ground_state": {"method": "r²SCAN", "program": "dft", "energy_above_hull_meV_per_atom": 81, "magnetic_order": "none"}, "notes_on_the_results": {"notes": ["The parameters are for atoms at rest. Velocities are for the γ ray of 77.3 keV. The splitting has the sign of eQVzz, for the ground level's tabulated quadrupole moment Q of +547 mb (Stone, IAEA, INDC(NDS)-0833, 2021).", "At Au the isomer shift comes out as +1.19 mm/s.", "At Au, a coarser mesh of k-points changes the quadrupole splitting by 0.02 mm/s.", "By Löwdin's projections in the DFT code, Au's d orbitals hold 9.69 electrons, and dxy + dx²−y² − (dxz + dyz)/2 − dz² is 0.00, with z along the axis of Vzz. These counts move charge from anions to cations, so they compare only between sites with like neighbours, and to about 0.03 electron. A positive imbalance makes Vzz more positive, but uneven p orbitals, which aren't counted, often outweigh it.", "The isomer shift is against a source in Pt, from the density at the nucleus by a straight line that is fitted to the measured shifts of 12 sites. It misses those by nearly a fifth of their range, so the shift isn't given as a value."]}, "run_times": {"this_property": ["r²SCAN single point with electric field gradients (7 atoms, 3,584 k-points): 36 s on 4 vCPUs (Intel Xeon).", "r²SCAN single point with electric field gradients on a coarser k-mesh as a check (7 atoms, 1,690 k-points): 29 s on 4 vCPUs (Intel Xeon).", "r²SCAN single point (7 atoms, 810 k-points): 21 s on 4 vCPUs (Intel Xeon).", "Together these used 5.7 vCPU-minutes."]}}